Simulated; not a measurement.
{"material": "amorphous Bi₆₉Si₁₆Nb₁₅ oxide", "family": "optical oxide films and glasses", "design": {"base": "Bi", "second": "Nb", "second_percent": 15, "third": "Si", "third_percent": 16, "fourth": null, "fourth_percent": 0}, "nominal_atomic_percent": {"Bi": 25.27, "Nb": 5.49, "O": 63.37, "Si": 5.86}, "method": "One cell of this glass, which learned potentials quenched from the melt and DFT then relaxed. One cell's values scatter about the glass's. Springs kept the hot anions from pairing. So fast a quench leaves more disorder than a real glass has, and the composition may really crystallise or unmix. VASP then calculated the cells in r²SCAN+rVV10 at one k-point, without spin. A cell counts as relaxed if no force is over 0.15 eV/Å. A learned potential proposes how the ions follow a strain or a field, and directions in which it slides are pinned. That can leave one cell's modulus a fifth too high. The moduli are Voigt's averages, an upper bound. Neighbours are counted within 1.32 times the cation's usual distance to its three nearest anions, and their means are over the cations. The mean bond length averages each kind of bond's median. The formation energy is from the elements' crystals and molecules, whose runs had their own cutoff and k-meshes, with no correction. The electrons' responses are plain r²SCAN's. ε∞ and the Born charges are from our DFT code, by perturbation theory on a 3×3×3 mesh, and the ions' part of κ from its r²SCAN+rVV10 forces at one k-point. For the charges and the ions' part, our DFT code first relaxed each cell's atoms and volume again, in r²SCAN+rVV10. ε∞, the other values and any relaxed structure shown are of the cells as VASP had relaxed them. The spectrum is VASP's, of independent electrons on a 2×2×2 mesh, with the empty bands raised by HSE06's shift. Tauc's line is fitted where α is 30,000 to 200,000 per cm, and no gap is given where it ends well below the cells' lowest transitions. The index is at 633 nm, from our DFT code's ε∞, with that spectrum's dispersion.", "check_against_measurements": {"summary": "Against measurements on dense films and bulk glasses of oxides and oxynitrides, this method's mean error, and its root-mean-square error in a change, were: density 1% low and 5% (45 cases); Young's modulus 18% low and 21% (29 cases); index 1% high and 3% (34 cases); dielectric constant κ 3% low and 37% (76 cases); Tauc gap 13% low and 23% (31 cases, and 1 with no value). Over amorphous materials of all sorts, they were 1% high and 2% for 50 bond lengths, and 1% high and 13% for 53 coordination numbers. No formation energy or thermal conductivity was compared. Those cases had ε∞, the Born charges and the forces from VASP, so the index and κ with our DFT code's haven't been compared with measurements.", "properties": {"density": {"bar": "met", "least_change_taken_as_resolved": "12%"}, "Young's modulus": {"bar": "missed, with an error in a change of 21% (23% among films), against a bar of 11% and 64% for predicting no change", "least_change_taken_as_resolved": "26%"}, "refractive index": {"bar": "missed, with an error in a change of 4.1% among films, against a bar of 3.5% and 19% for predicting no change", "least_change_taken_as_resolved": "7%"}, "dielectric constant κ": {"bar": "missed, with an error in a change of 37% (45% among films), against a bar of 15% and 90% for predicting no change", "least_change_taken_as_resolved": "57%"}, "Tauc gap": {"bar": "missed, with an error in a change of 23%, against a bar of 9% and 39% for predicting no change", "least_change_taken_as_resolved": "26%"}, "mean bond length": {"bar": "missed, with an error in a change of 2.7% among films, against a bar of 2% and 22% for predicting no change", "least_change_taken_as_resolved": "4%"}, "mean coordination number": {"bar": "missed, with an error in a change of 13% (15% among films), against a bar of 10% and 69% for predicting no change", "least_change_taken_as_resolved": "17%"}}}, "atoms_in_the_cell": {"Bi": 25, "Nb": 5, "O": 62, "Si": 6}, "density_g_per_cm3": 6.978, "youngs_modulus_gpa": null, "mean_coordination": 5.056, "mean_bond_length_angstrom": 2.157, "formation_energy_ev_per_atom": -1.903, "static_dielectric_constant": 23.889, "refractive_index": 2.187, "tauc_gap_ev": 3.359, "bulk_modulus_gpa": null, "shear_modulus_gpa": null, "electronic_dielectric_constant": 4.498, "hse06_gap_between_levels_at_gamma_ev": 3.539, "failures": [], "structure_from_the_learned_potential": {"cubic_cell_side_angstrom": 11.926, "positions_angstrom": {"Bi": [[6.693, 9.901, 9.823], [3.814, 9.792, 3.165], [0.304, 10.563, 3.688], [11.367, 6.843, 8.911], [9.74, 1.572, 1.167], [9.002, 9.484, 7.223], [7.527, 10.058, 2.017], [3.64, 7.506, 6.912], [6.751, 6.325, 8.347], [0.706, 8.427, 1.015], [11.906, 4.833, 3.023], [0.565, 7.398, 5.498], [9.363, 5.124, 6.171], [0.471, 3.277, 10.762], [4.484, 1.552, 10.027], [6.682, 1.164, 3.24], [2.038, 9.397, 9.246], [6.491, 6.514, 4.798], [6.059, 1.502, 6.79], [10.487, 1.503, 8.168], [2.898, 6.206, 10.256], [2.975, 1.476, 4.154], [9.95, 10.157, 10.566], [9.011, 4.078, 10.081], [2.571, 3.707, 7.555]], "Nb": [[6.114, 3.59, 0.286], [9.701, 8.227, 3.981], [1.782, 0.265, 0.855], [3.155, 3.567, 1.008], [9.911, 6.78, 0.87]], "O": [[3.136, 2.826, 11.076], [0.518, 1.207, 11.796], [7.57, 8.252, 8.665], [10.47, 3.384, 11.668], [4.29, 5.942, 4.792], [1.703, 5.672, 4.275], [3.002, 3.703, 5.483], [8.395, 10.763, 8.922], [5.116, 11.58, 7.177], [6.562, 0.3, 10.495], [2.899, 11.453, 11.604], [8.088, 9.521, 11.367], [11.098, 6.532, 4.065], [8.419, 9.572, 3.952], [8.57, 2.77, 2.622], [9.743, 11.523, 6.609], [0.546, 10.832, 1.47], [11.231, 6.245, 6.875], [9.211, 6.172, 11.267], [5.176, 2.384, 1.242], [4.617, 4.786, 0.417], [11.108, 3.691, 4.702], [2.68, 11.531, 2.856], [7.344, 4.694, 1.252], [8.776, 7.128, 5.318], [0.814, 1.685, 4.015], [5.708, 7.537, 6.813], [1.557, 4.36, 0.579], [8.867, 5.638, 8.289], [10.461, 8.98, 8.671], [2.794, 0.103, 5.81], [8.395, 0.015, 2.128], [8.847, 7.586, 2.216], [4.236, 2.444, 8.013], [3.35, 4.166, 2.905], [9.757, 5.075, 2.078], [5.234, 1.694, 4.935], [5.883, 3.178, 10.384], [10.734, 3.552, 8.934], [7.814, 2.23, 0.024], [1.132, 5.305, 9.575], [1.614, 7.907, 10.903], [7.013, 5.302, 6.43], [7.672, 0.551, 5.107], [3.134, 9.846, 7.349], [1.769, 9.059, 3.79], [1.084, 7.954, 8.058], [4.394, 9.965, 5.134], [9.092, 2.09, 6.692], [10.297, 1.145, 4.545], [10.737, 8.432, 0.019], [11.069, 9.006, 2.738], [11.921, 1.975, 6.583], [3.652, 7.971, 9.11], [11.766, 6.438, 1.241], [10.908, 8.973, 5.338], [2.533, 1.881, 1.663], [8.417, 1.962, 9.37], [7.733, 4.889, 3.908], [3.553, 5.515, 8.051], [5.807, 11.085, 2.797], [9.234, 0.32, 11.264]], "Si": [[3.844, 10.927, 6.355], [7.933, 1.135, 10.68], [3.143, 4.907, 4.351], [9.17, 0.786, 5.67], [11.552, 2.152, 5.008], [8.346, 4.373, 2.528]]}}, "structure_relaxed_by_dft": {"cubic_cell_side_angstrom": 11.769, "positions_angstrom": {"Bi": [[6.538, 9.772, 9.775], [3.756, 9.62, 3.159], [0.299, 10.532, 3.788], [11.244, 6.754, 8.844], [9.738, 1.442, 1.204], [8.769, 9.315, 7.134], [7.37, 9.825, 1.998], [3.616, 7.644, 6.871], [6.614, 6.178, 8.303], [0.745, 8.401, 1.09], [0.011, 4.749, 2.937], [0.59, 7.298, 5.451], [9.268, 4.965, 6.116], [0.493, 3.171, 10.486], [4.444, 1.616, 9.754], [6.578, 1.191, 3.044], [2.058, 9.325, 9.33], [6.424, 6.405, 4.791], [6.058, 1.783, 6.582], [10.283, 1.384, 8.069], [2.918, 6.071, 10.086], [2.981, 1.496, 4.004], [9.841, 10.035, 10.413], [8.891, 4.024, 10.009], [2.414, 3.715, 7.414]], "Nb": [[6.038, 3.573, 0.218], [9.577, 8.112, 4.002], [1.667, 0.063, 0.749], [3.092, 3.491, 0.897], [9.805, 6.738, 0.886]], "O": [[3.09, 2.955, 10.718], [0.757, 0.796, 11.101], [7.463, 8.111, 8.685], [10.396, 3.229, 11.558], [4.253, 5.848, 4.686], [1.702, 5.685, 4.092], [2.848, 3.632, 5.321], [8.243, 10.644, 8.851], [5.198, 11.642, 7.048], [6.431, 0.306, 10.418], [2.644, 10.488, 0.011], [7.971, 9.429, 11.325], [10.904, 6.431, 4.042], [8.239, 9.413, 3.981], [8.581, 2.675, 2.613], [9.545, 11.376, 6.509], [0.164, 11.021, 1.59], [11.152, 6.066, 6.836], [9.101, 6.102, 11.136], [5.041, 2.302, 1.037], [4.545, 4.768, 0.373], [10.961, 3.667, 4.697], [2.509, 11.293, 2.86], [7.193, 4.592, 1.354], [8.645, 7.031, 5.387], [0.818, 1.72, 3.903], [5.719, 7.467, 6.733], [1.488, 4.284, 0.525], [8.734, 5.525, 8.262], [10.306, 8.846, 8.525], [2.825, 0.23, 5.747], [8.289, 11.707, 2.063], [8.685, 7.494, 2.207], [4.183, 2.537, 7.814], [3.28, 4.047, 2.797], [9.664, 5.004, 2.001], [5.197, 1.917, 4.713], [5.861, 3.221, 10.123], [10.609, 3.467, 8.813], [7.703, 2.223, 0.042], [1.109, 5.129, 9.422], [1.593, 7.719, 10.816], [6.852, 5.099, 6.404], [7.524, 0.602, 4.943], [3.233, 9.922, 7.439], [1.707, 8.899, 3.822], [1.17, 7.868, 8.02], [4.348, 9.856, 5.155], [8.958, 2.102, 6.54], [10.195, 1.095, 4.438], [10.612, 8.364, 0.051], [10.912, 8.936, 2.779], [0.02, 1.88, 6.516], [3.735, 7.951, 9.089], [11.693, 6.418, 1.298], [10.742, 8.873, 5.373], [2.47, 1.734, 1.382], [8.254, 1.926, 9.201], [7.78, 4.773, 3.957], [3.417, 5.546, 7.874], [5.624, 10.971, 2.712], [9.154, 0.347, 11.092]], "Si": [[3.897, 10.93, 6.333], [7.813, 1.129, 10.553], [3.099, 4.846, 4.223], [9.017, 0.782, 5.525], [11.42, 2.126, 4.95], [8.299, 4.272, 2.53]]}}, "notes_on_the_results": {"why_null": "Values of youngs_modulus_gpa, bulk_modulus_gpa and shear_modulus_gpa that aren't known to be sound are left out."}, "run_times": ["r²SCAN response to a field in our DFT code, 8 runs (98 to 104 atoms): 35 to 45 s each on one H100.", "r²SCAN+rVV10 relaxation in our DFT code, 4 runs (98 to 104 atoms): 116 to 273 s each on 8 vCPUs (AMD EPYC, Intel Xeon).", "r²SCAN+rVV10 force constants in our DFT code, along moves proposed by the learned potential PET-MAD-S 1.6, 4 runs (98 to 104 atoms): 218 to 520 s each on 8 vCPUs (AMD EPYC, Intel Xeon)."]}